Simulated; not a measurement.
{"formula": "Fe4O5F3", "space_group": "P-1", "property": "Bader charges", "method": {"name": "r²SCAN+U (U = 2.5 eV on Fe), with Bader's analysis of the density", "program": "our DFT code", "known_error": "In our tests on over 100 crystals, our DFT code's and VASP's mean charges of an element differed by 0.01 e in the median, and by about 0.3 e at most, in perchlorates, where our DFT code's match a calculation with all the electrons."}, "notes": ["Sites are numbered by element in the order of the structure's list, and are given only where an element's atoms differ by 0.05 e or more.", "A Bader charge is not an oxidation state: in a salt it's usually smaller, and in an alloy it also counts how the atoms share the space.", "Our own script averages the atoms' charges, and gives any maximum of the density on a bond between two like atoms of a non-metal or metalloid to those atoms.", "The remaining notes are on the crystal's structure and ground state.", "In our tests on oxides, the gap in r²SCAN with a U missed measured ones by 0.5 eV on average, and was about as often too wide as too narrow.", "r²SCAN+U can choose the wrong magnetic order, or give one to a crystal that really has none."], "caution": "The crystal's structure or ground state is in some doubt; see the notes after the results.", "structure": {"cell": {"a": 4.626, "b": 5.495, "c": 10.158, "alpha": 95.54, "beta": 90.14, "gamma": 91.53}, "sites": [["Fe", "1a", 0, 0, 0], ["Fe", "1e", 0.5, 0.5, 0], ["Fe", "1f", 0.5, 0, 0.5], ["Fe", "1g", 0, 0.5, 0.5], ["Fe", "2i", 0.0271, 0.2538, 0.7394], ["Fe", "2i", 0.4349, 0.772, 0.7546], ["O", "2i", 0.1899, 0.532, 0.6627], ["O", "2i", 0.1884, 0.261, 0.925], ["O", "2i", 0.1954, 0.755, 0.43], ["O", "2i", 0.2872, 0.7751, 0.9303], ["O", "2i", 0.3045, 0.0369, 0.6712], ["F", "2i", 0.2077, 0.0267, 0.1809], ["F", "2i", 0.3003, 0.2611, 0.415], ["F", "2i", 0.3156, 0.5161, 0.1788]], "relaxed_in": "r²SCAN+U (U = 2.5 eV on Fe)", "starting_structure": "a calculated one from the Materials Project"}, "values": {"mean_charges_e": {"Fe": 2.0, "O": -1.13, "F": -0.78}, "charges_of_unlike_sites_e": {"Fe1": 2.03, "Fe2": 2.03, "Fe3": 2.01, "Fe4": 2.02, "Fe5": 1.97, "Fe6": 1.97, "O1": -1.12, "O2": -1.13, "O3": -1.1, "O4": -1.14, "O5": -1.17}, "mean_basin_volumes_Å3": {"Fe": 7.5, "O": 12.6, "F": 11.8}}, "ground_state": {"method": "r²SCAN+U", "program": "our DFT code", "energy_above_hull_meV_per_atom": 83, "magnetic_order": "ferrimagnetic"}, "notes_on_the_results": {"notes": ["The remaining notes are on the crystal's structure and ground state.", "Another structure of this formula, one from the Materials Project in space group Amm2, lies 18 meV per atom below the crystal."]}, "run_times": {"this_property": ["Our DFT code, r²SCAN+U single point with Bader charges (24 atoms, 144 k-points, spin-polarised): 2.4 min on 16 vCPUs (Intel Xeon)."]}}